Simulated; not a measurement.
{"reaction": "ZrCp(NMe2)3 → ZrCp(NMe2)2 + NMe2", "what": "Loss of NMe2 from (cyclopentadienyl)tris(dimethylamido)zirconium as a radical, in the gas", "ligands": {"Cp": "cyclopentadienyl", "NMe2": "dimethylamido"}, "about": "Each species is calculated as one uncharged molecule in vacuum, in its lowest form found, whatever its form in a real solid, liquid or vapour. Molecules are chosen to fill series, and some have never been made.", "series": ["Loss of NMe2 from MCp(NMe2)3 as a radical, in the gas", "Loss of X from ZrCpX3 as a radical, in the gas", "Loss of NMe2 from Zr(NMe2)3Z as a radical, in the gas", "Loss of NMe2 from Zr(NMe2)ₙCp₄₋ₙ as a radical, in the gas"], "method": {"program": "The DFT code, in Gaussian basis sets, with all electrons and scalar relativity (X2C).", "structures": "Shapes, conformers and spins were searched with the learned potential OrbMol-v2. The lowest few of each spin were then relaxed in PBE0-D3(BJ), which also gave the harmonic vibrations. That used x2c-TZVPPall on C and H, and the energies' basis on other atoms.", "energies": "Single points on those structures, each with a search for lower electronic states, in x2c-TZVPPall (quadruple zeta from K on) with added diffuse functions, and with no counterpoise correction. Open shells are unrestricted, and so is a singlet where that lowers it. Each species has the spin that is lowest in ωB97M-V, which is the main method. ωB97M(2) is a double hybrid. Its second-order term can fail badly for a partly filled d shell, above all in the first row.", "thermal_terms": "An ideal gas at 1 bar, of rigid rotors with PBE0-D3(BJ)'s unscaled harmonic vibrations. The entropy of modes under about 100 cm⁻¹ is damped by Grimme's formula. Only one conformer counts, so entropies and free energies of floppy molecules are rough. All the methods share these terms, and the spin–orbit shift.", "charges_and_bond_orders": "Intrinsic charges and spin populations come from the DFT code's own form of intrinsic atomic orbitals, and bond orders are Wiberg–Mayer indices in similar orbitals.", "spin_orbit_coupling": "Its shift is that of self-consistent two-component PBE0, in a triple-zeta basis with spin–orbit core potentials on heavy atoms. A light degenerate radical has its first-order lowering instead, and a free F, Cl or Br atom has its hydride's shift plus that lowering (an atom's from the DFT code's built-in PBE atom)."}, "check_against_measurements": "This reaction counts as unchecked, as the check had too few cases like it. On 30 measured transition metals' bond enthalpies (nearly all to F, Cl or methyl, and none of them to Zr or Hf), ωB97M-V is off by a mean of 18 kJ/mol (4.8%), and passes the marks that were set beforehand.", "check_of_the_search": "Of 139 random reactions that were searched again, with 2.5 times the effort and other random starts, 0 of 263 species and 2 of 32 saddles came out over 4 kJ/mol lower. The largest fall in a barrier was 41 kJ/mol (13%). The reaction enthalpies moved by a mean of 0.1 kJ/mol (0.04%). That leaves out 1 whose repeat hadn't ended.", "products_less_reactants": {"enthalpy_at_298_K_kJ_per_mol": {"ωB97M-V": 346.3, "PBE0-D3(BJ)": 333.1, "r²SCAN-D4": 325.3, "ωB97M(2)": 354.0}, "agreement": "The 4 values agree on its sign. They span 29 kJ/mol, or 8% of ωB97M-V's.", "no_value": {"CCSD(T)": "A run failed, or lacked memory."}, "its_parts_kJ_per_mol": {"ωB97M-V electronic energy": 357.0, "spin–orbit shift": 0.0, "PBE0-D3(BJ) zero-point energy": -12.6, "heating to 298 K": 1.9}, "PBE0-D3(BJ)_entropy_at_298_K_J_per_mol_K": 200, "ωB97M-V_Gibbs_energy_at_1_bar_kJ_per_mol": {"298 K": 287, "500 K": 246, "700 K": 207}, "D3(BJ)_dispersion's_part_of_PBE0's_value_kJ_per_mol": 26.4}, "the_broken_bond_in_PBE0-D3(BJ)": {"ligand": "NMe2", "distances_Å": {"Zr–N": 2.066}, "bond_order": 0.9, "relaxed_force_constant_N_per_m": 258, "ligand's_intrinsic_charge_e": -0.36, "ligand's_Bader_charge_e": -0.6, "electronic_energy_to_part_the_unrelaxed_fragments_kJ_per_mol": 369, "their_relaxation_afterwards_kJ_per_mol": {"the rest": -24, "the ligand": -1}}, "ceilings_on_the_rate": {"method": "A rough ceiling, as no path was searched: the equilibrium constant, times the rate at which the two products would rejoin if every collision of hard spheres 5 Å across did so, and at most kT/h. A barrier to rejoining, a change of spin or the need to line up makes the real rate lower, perhaps by powers of ten. It's the forward rate alone, in the high-pressure limit, so a small molecule at a reactor's pressure can be far slower, and a surface far faster. The rates aren't checked against measurements, and an error of 10 kJ/mol changes one 8-fold at 300 °C. The methods share their entropies, whose error can be tenfold too, and isn't in the spread.", "200 °C": {"log10_of_the_rate_per_s": {"ωB97M-V": -18.0, "PBE0-D3(BJ)": -16.5, "r²SCAN-D4": -15.7, "ωB97M(2)": -18.8}, "spread_across_methods_in_powers_of_ten": 3.2, "in_ωB97M-V": {"set_by": "the products' parting", "ΔH_kJ_per_mol": 345, "log10_of_the_prefactor_of_exp(−ΔH/RT)_per_s": 20.1}}, "300 °C": {"log10_of_the_rate_per_s": {"ωB97M-V": -11.4, "PBE0-D3(BJ)": -10.2, "r²SCAN-D4": -9.5, "ωB97M(2)": -12.1}, "spread_across_methods_in_powers_of_ten": 2.6, "in_ωB97M-V": {"set_by": "the products' parting", "ΔH_kJ_per_mol": 343, "log10_of_the_prefactor_of_exp(−ΔH/RT)_per_s": 19.9}}, "400 °C": {"log10_of_the_rate_per_s": {"ωB97M-V": -6.8, "PBE0-D3(BJ)": -5.7, "r²SCAN-D4": -5.1, "ωB97M(2)": -7.4}, "spread_across_methods_in_powers_of_ten": 2.2, "in_ωB97M-V": {"set_by": "the products' parting", "ΔH_kJ_per_mol": 342, "log10_of_the_prefactor_of_exp(−ΔH/RT)_per_s": 19.8}}}, "species": [{"species": "ZrCp(NMe2)3", "name": "(cyclopentadienyl)tris(dimethylamido)zirconium", "formula": "C11H23N3Zr", "spin": "singlet", "starts_relaxed": {"by the learned potential": 32, "by DFT, until clearly higher": 1}, "in_PBE0-D3(BJ)": {"bonds_to_the_centre": [{"ligand": "Cp", "count": 1, "binds": "by 5 of its 5 possible donor atoms", "distances_Å": {"Zr–C": [2.529, 2.553, 2.557, 2.573, 2.578]}, "sum_of_those_bonds'_orders": 1.01, "ligand's_intrinsic_charge_e": -0.39}, {"ligand": "NMe2", "count": 2, "distances_Å": {"Zr–N": 2.054}, "bond_order": 0.97, "relaxed_force_constant_N_per_m": 270, "ligand's_intrinsic_charge_e": -0.31}, {"ligand": "NMe2", "count": 1, "distances_Å": {"Zr–N": 2.066}, "bond_order": 0.9, "relaxed_force_constant_N_per_m": 258, "ligand's_intrinsic_charge_e": -0.36}], "angles_degrees": {"Cp–Zr–N": [110, 116, 117], "N–Zr–N": [103, 105]}, "centre's_charge_e": {"intrinsic": 1.36, "Bader": 2.33}, "dipole_moment_D": 0.27, "highest_filled_level_eV": -5.5, "orbital_gap_eV": 5.17, "zero_point_energy_kJ_per_mol": 861.6, "entropy_at_298_K_J_per_mol_K": 606, "strongest_harmonic_infrared_bands_[cm⁻¹,km/mol]": [[806, 142], [984, 352], [2950, 320], [2960, 352], [2995, 200]], "atoms_Å": "Zr 0.000 0.000 0.000; C -0.798 2.393 0.529; C -0.728 1.720 1.770; C -1.702 0.704 1.772; C -2.362 0.735 0.526; C -1.808 1.787 -0.238; H -0.174 3.217 0.218; H -0.046 1.941 2.578; H -1.893 0.008 2.575; H -3.157 0.077 0.209; H -2.100 2.060 -1.240; C 2.848 -0.035 -0.615; N 1.905 0.752 0.153; C 2.561 1.873 0.765; H 3.324 0.559 -1.409; H 3.650 -0.437 0.022; H 2.356 -0.885 -1.098; H 3.030 2.528 0.015; H 3.363 1.548 1.445; H 1.862 2.474 1.344; C -0.575 -1.759 -2.555; N -0.228 -0.481 -1.996; C -0.159 0.541 -3.007; H -1.562 -1.747 -3.045; H 0.153 -2.077 -3.318; H -0.594 -2.528 -1.781; H 0.575 0.290 -3.788; H -1.126 0.699 -3.513; H 0.148 1.500 -2.578; C 1.182 -2.395 1.651; N 0.077 -1.836 0.917; C -1.110 -2.639 1.051; H 1.436 -3.403 1.291; H 0.957 -2.485 2.725; H 2.070 -1.769 1.550; H -0.957 -3.654 0.656; H -1.427 -2.743 2.101; H -1.947 -2.205 0.496"}}, {"species": "ZrCp(NMe2)2", "name": "(cyclopentadienyl)bis(dimethylamido)zirconium", "formula": "C9H17N2Zr", "spin": "doublet", "⟨S²⟩_in_ωB97M-V": 0.752, "starts_relaxed": {"by the learned potential": 32, "by DFT, until clearly higher": 1}, "in_PBE0-D3(BJ)": {"bonds_to_the_centre": [{"ligand": "Cp", "count": 1, "binds": "by 5 of its 5 possible donor atoms", "distances_Å": {"Zr–C": [2.486, 2.489, 2.515, 2.537, 2.555]}, "sum_of_those_bonds'_orders": 1.17, "ligand's_intrinsic_charge_e": -0.39}, {"ligand": "NMe2", "count": 2, "distances_Å": {"Zr–N": 2.053}, "bond_order": 0.97, "relaxed_force_constant_N_per_m": 220, "ligand's_intrinsic_charge_e": -0.32}], "angles_degrees": {"Cp–Zr–N": [116, 125], "N–Zr–N": [118]}, "centre's_charge_e": {"intrinsic": 1.06, "Bader": 1.84}, "centre's_intrinsic_spin_population": 1.01, "dipole_moment_D": 0.64, "highest_filled_level_eV": -4.03, "orbital_gap_eV": 3.15, "zero_point_energy_kJ_per_mol": 646.2, "entropy_at_298_K_J_per_mol_K": 527, "strongest_harmonic_infrared_bands_[cm⁻¹,km/mol]": [[975, 152], [1286, 98], [2956, 132], [2964, 380], [2998, 163]], "atoms_Å": "Zr 0.000 0.000 0.000; C -2.462 -0.550 -0.404; C -2.406 0.631 0.369; C -1.861 0.296 1.627; C -1.542 -1.083 1.621; C -1.933 -1.602 0.362; H -2.827 -0.620 -1.418; H -2.748 1.608 0.062; H -1.685 0.984 2.441; H -1.139 -1.651 2.444; H -1.812 -2.625 0.038; C 0.094 -1.959 -2.581; N 0.686 -1.106 -1.588; C 2.122 -1.042 -1.740; H 0.293 -1.594 -3.600; H 0.493 -2.983 -2.525; H -0.987 -2.012 -2.454; H 2.421 -0.595 -2.701; H 2.582 -0.445 -0.943; H 2.577 -2.040 -1.684; C 1.410 2.030 2.081; N 1.222 1.466 0.773; C 2.006 2.150 -0.227; H 1.131 3.094 2.112; H 2.459 1.963 2.407; H 0.806 1.502 2.821; H 1.795 1.762 -1.232; H 3.089 2.041 -0.058; H 1.782 3.226 -0.256"}}, {"species": "NMe2", "name": "dimethylaminyl radical", "formula": "C2H6N", "smiles": "C[N]C", "spin": "doublet", "⟨S²⟩_in_ωB97M-V": 0.754}], "run_times": ["search over shapes, conformers and spins, with the learned potential OrbMol-v2, 3 runs (9 to 38 atoms): 11 to 230 s each on 4 vCPUs (AMD EPYC, Intel Xeon).", "PBE0-D3(BJ) relaxations and vibrations, in the DFT code, 2 runs (29 to 38 atoms): 330 to 340 s each on 16 vCPUs (AMD EPYC).", "single points in four functionals, with PBE0's charges and bond orders, in the DFT code, 2 runs (29 to 38 atoms): 215 to 277 s each on 16 vCPUs (AMD EPYC).", "PBE0-D3(BJ) relaxations and vibrations, in the DFT code (9 atoms): 16 s on 4 vCPUs (AMD EPYC).", "single points in four functionals, with PBE0's charges and bond orders, in the DFT code (9 atoms): 31 s on 4 vCPUs (AMD EPYC).", "PBE0 single points without and with spin–orbit coupling, in the DFT code (38 atoms): 18 s on 16 vCPUs (AMD EPYC).", "CCSD(T) in a triple-zeta basis, and MP2 in a quadruple-zeta one, in the DFT code (38 atoms): 106 s on one H200.", "PBE0 single points without and with spin–orbit coupling, in the DFT code (29 atoms): 289 s on 8 vCPUs (AMD EPYC).", "CCSD(T), not tried on CPUs once it had given no value on a GPU: 1 s on 4 vCPUs (AMD EPYC).", "PBE0 single points without and with spin–orbit coupling, in the DFT code (9 atoms): 23 s on 4 vCPUs (AMD EPYC).", "CCSD(T) in a triple-zeta basis, and MP2 in a quadruple-zeta one, in the DFT code (9 atoms): 28 s on 8 vCPUs (AMD EPYC).", "PBE0-D3(BJ) single points of the two unrelaxed fragments, in the DFT code (29 atoms): 15 s on 16 vCPUs (AMD EPYC)."]}